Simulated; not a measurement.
{"formula": "C10H9BrClNO2", "space_group": "P2_1", "property": "orbital make-up of the electronic states", "method": {"name": "r²SCAN+rVV10, with Löwdin's projections of the states", "program": "our DFT code", "known_error": "In our tests on 61 crystals, our DFT code and VASP agreed within 0.05 eV on a centre and 1 point on a share nine times in ten, but another choice of orbitals often changes a share by 10 to 60% of itself, and typically moves a centre by 0.1 eV, or by 0.3 for an early metal's d and 0.7 for a metal's p."}, "notes": ["Our DFT code projects the states on free atoms' orbitals, made orthogonal by Löwdin's method, and our own script averages over energy, so counts and shares are approximate.", "A shell's centre is the mean energy of the middle 80% of its filled states, over all its element's atoms, and its marks are the means around their 10% and 90% points. Its count includes its share of the bonds, so a formally empty shell has one too.", "What a shell has below the lowest energy that is counted, as in the 2s bands of N, O and F, is left out, so its count can be short.", "Energies are from the valence-band top, and states are counted down to −12 eV. A shell may have gaps between its marks, so its centre is a mean and needn't be a level. Weight in a distant band can pull a mark far out, and the centre too.", "The shares of the highest filled and the lowest empty state are means over any states that are degenerate with them. Those within 0.3 eV can differ, since a flatter band nearby can outweigh that state.", "The rest of the states lies in shells that aren't named, such as most elements' outer s, or in no orbital, as between the atoms.", "These states are calculated without spin–orbit coupling, which would split Br 4p.", "The remaining notes are on the crystal's structure and ground state.", "In a crystal of molecules, the gap in r²SCAN+rVV10 was typically 35 to 45% narrower than by G₀W₀ in our tests."], "values": {"filled_shells": {"C 2p": {"electrons_per_atom": 2.7, "centre_eV": -4.75, "lower_mark_eV": -9.2, "upper_mark_eV": -0.9}, "H 1s": {"electrons_per_atom": 0.7, "centre_eV": -5.59, "lower_mark_eV": -10.0, "upper_mark_eV": -2.1}, "O 2p": {"electrons_per_atom": 4.6, "centre_eV": -3.43, "lower_mark_eV": -8.2, "upper_mark_eV": -0.8}, "N 2p": {"electrons_per_atom": 3.9, "centre_eV": -4.96, "lower_mark_eV": -9.9, "upper_mark_eV": -0.2}, "Br 4p": {"electrons_per_atom": 5.0, "centre_eV": -1.86, "lower_mark_eV": -5.1, "upper_mark_eV": -0.3}, "Cl 3p": {"electrons_per_atom": 5.2, "centre_eV": -2.23, "lower_mark_eV": -5.4, "upper_mark_eV": -1.1}}, "shares_within_0.3_eV_of_the_valence_band_top_percent": {"C 2p": 40, "N 2p": 22, "Br 4p": 17, "O 2p": 11, "H 1s": 4, "Cl 3p": 4, "the rest": 2}, "shares_within_0.3_eV_of_the_conduction_band_bottom_percent": {"C 2p": 79, "Cl 3p": 7, "Br 4p": 2, "H 1s": 2, "the rest": 10}, "shares_of_the_highest_filled_state_percent": {"C 2p": 65, "Br 4p": 27, "Cl 3p": 5, "N 2p": 2, "O 2p": 1, "the rest": 1}, "shares_of_the_lowest_empty_state_percent": {"C 2p": 84, "Cl 3p": 3, "H 1s": 2, "Br 4p": 1, "the rest": 9}}, "structure": {"cell": {"a": 5.86, "b": 7.578, "c": 11.239, "beta": 95.91}, "sites": [["C", "2a", 0.0009, 0, 0.0615], ["C", "2a", 0.0327, 0.9372, 0.3784], ["C", "2a", 0.0393, 0.7422, 0.3396], ["C", "2a", 0.0617, 0.555, 0.7258], ["C", "2a", 0.0815, 0.0721, 0.1719], ["C", "2a", 0.126, 0.0145, 0.9633], ["C", "2a", 0.2925, 0.1599, 0.1837], ["C", "2a", 0.3341, 0.1031, 0.9773], ["C", "2a", 0.3909, 0.8154, 0.4326], ["C", "2a", 0.4198, 0.1749, 0.0867], ["H", "2a", 0.0222, 0.7271, 0.2424], ["H", "2a", 0.0797, 0.453, 0.5505], ["H", "2a", 0.0599, 0.9598, 0.8776], ["H", "2a", 0.0909, 0.1638, 0.6226], ["H", "2a", 0.164, 0.4337, 0.9494], ["H", "2a", 0.2317, 0.5045, 0.7577], ["H", "2a", 0.3306, 0.0795, 0.4648], ["H", "2a", 0.3556, 0.2221, 0.2676], ["H", "2a", 0.4187, 0.7455, 0.9047], ["O", "2a", 0.2629, 0.6788, 0.3852], ["O", "2a", 0.4117, 0.2934, 0.5235], ["N", "2a", 0.2705, 0.9664, 0.422], ["Br", "2a", 0.4985, 0.1371, 0.8417], ["Cl", "2a", 0.1178, 0.7732, 0.6668]], "relaxed_in": "r²SCAN+rVV10", "starting_structure": "a measured one from the Crystallography Open Database"}, "ground_state": {"method": "r²SCAN+rVV10", "program": "our DFT code", "energy_above_hull_meV_per_atom": 259, "magnetic_order": "none"}, "run_times": {"this_property": ["Our DFT code, r²SCAN+rVV10 single point with density of states (48 atoms, 60 k-points, 400-point k-mesh for the density of states): 2.1 min on 16 vCPUs (AMD EPYC)."]}}